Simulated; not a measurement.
{"formula": "Co14NiGe", "space_group": "Amm2", "property": "magnetocrystalline anisotropy and orbital moments", "method": {"name": "r²SCAN with spin–orbit coupling, in the projected form, by second variation, summed by tetrahedra, without the spins' canting", "program": "dft", "known_error": "On 20 ferromagnetic metals in our tests, given their measured structures and orders, it had the measured easy direction for 16 and the anisotropy constant within a factor of two for 10, but another order can reverse its sign. r²SCAN has no unique form for spins that can tilt. On 60 random magnets with small cells, in the DFT code but with smearing, older PAW data and coarser k-meshes, the spin–orbit part in its multicollinear form, which we trust less, differed from the projected form's by a median of 21%, and had the other sign for 6."}, "notes": ["The anisotropy is for 0 K, and includes the dipolar energy. We haven't tested the orbital moments against measurements.", "An element's sites are numbered as they come in the structure.", "The remaining notes are on the crystal's structure and ground state.", "r²SCAN puts the magnetic metals Cr, Fe and Co too low in energy beside many of their compounds, so one that has been made can seem unstable, most of all where that element is among its competing phases.", "r²SCAN can give a metal moments that are too large, or that the real one lacks, and can choose the wrong order."], "caution": "Some of these results are doubtful; see the notes after them.", "values": {"anisotropy_constant_MJ_per_m3": 0.1, "anisotropy_energy_meV_per_magnetic_atom": 0.0074, "easy_axis": "b", "hard_axis": "a", "direction_is_clear_of_the_k_point_error": false, "spin_magnetisation_T": 1.69, "orbital_moments_μB": {"spins along b": {"Co1": 0.068, "Co2": 0.086, "Co3": 0.072, "Co4": 0.08, "Co5": 0.083, "Co6": 0.075, "Co7": 0.076, "Ni": 0.033}, "spins along c": {"Co1": 0.072, "Co2": 0.083, "Co3": 0.075, "Co4": 0.077, "Co5": 0.081, "Co6": 0.076, "Co7": 0.074, "Ni": 0.029}}}, "structure": {"cell": {"a": 8.103, "b": 4.962, "c": 8.62}, "sites": [["Co", "2a", 0, 0, 0.0017], ["Co", "2a", 0, 0, 0.5], ["Co", "4c", 0.2432, 0, 0.1675], ["Co", "4c", 0.253, 0, 0.6682], ["Co", "4d", 0, 0.2494, 0.2506], ["Co", "4e", 0.5, 0.2484, 0.5827], ["Co", "8f", 0.2459, 0.2437, 0.9198], ["Ni", "2b", 0.5, 0, 0.8337], ["Ge", "2b", 0.5, 0, 0.3321]], "relaxed_in": "r²SCAN", "starting_structure": "a calculated one from the Alexandria database"}, "ground_state": {"method": "r²SCAN", "program": "dft", "energy_above_hull_meV_per_atom": 51, "magnetic_order": "ferromagnetic"}, "notes_on_the_results": {"notes": ["Spin–orbit coupling is added to the collinear state by second variation. In r²SCAN the spin moments within atomic spheres are Co1 1.90, Co2 1.94, Co3 1.85, Co4 1.96, Co5 1.95, Co6 1.75, Co7 1.87, Ni 0.59 μB. The magnetic atoms are taken to be those of Co1, Co2, Co3, Co4, Co5, Co6, Co7 and Ni.", "The easiest direction comes out as b. Spins along c cost 0.0074 meV per magnetic atom more, and along a, the hardest, 0.0100. The barrier between the first two is K = 0.103 MJ/m³, to within about 0.058 from the k-points and how they are summed. K is too near its error, so which direction is easier isn't settled.", "In meV per magnetic atom, the energy along c less that along b is made of +0.0063 from spin–orbit coupling in second variation with smearing, −0.0013 from removing the smearing and +0.0024 from the dipolar fields between the atoms (without a sample's shape). Half the change in each element's spin–orbit energy is Co +0.0072, Ni −0.0015, Ge +0.0003. That splits what two elements cause together equally between them, and would add up to the first part if second order were exact.", "Orbital moments are means over a site's atoms, projected on orthogonalised (Löwdin) atomic orbitals, in second variation, and positive where parallel to the atom's spin.", "The anisotropy field 2|K|/M would be 0.153 T and the hardness 0.21, but no field, magnetic hardness or energy product is given as a value, since K's sign isn't settled.", "The dipolar part is summed over the spin density of the run without spin–orbit coupling. It leaves out each atom's field on itself, taking an atom to be all the points that lie nearest to it.", "In its projected form, r²SCAN sees the spin density only along the direction that is being tested, so a tilt of the spins away from that direction has no exchange field. Symmetry lets the spins cant when they lie along some of these directions. The projected form leaves out the energy of that canting, which can exceed the whole anisotropy, and reverse its sign.", "The finest k-mesh has 2,048 points. The directions' energies are summed on it by tetrahedra, which have no smearing but converge more slowly with the k-mesh. The density, the spin and orbital moments and the elements' shares have a Gaussian smearing of 0.1 eV. The PAW data and the cutoff, of 561 eV, are the defaults of the DFT code."]}, "run_times": {"this_property": ["r²SCAN single point (16 atoms, 256 k-points, spin-polarised): 96 s on 8 vCPUs (Intel Xeon).", "NumPy and SciPy, dipolar sum over the spin density: 9 s on 8 vCPUs (Intel Xeon).", "r²SCAN single point with force-theorem magnetic anisotropy, continued from the converged state (16 atoms, 256 k-points, 2,048-point k-mesh for the non-self-consistent bands, spin-polarised): 14 min on 8 vCPUs (Intel Xeon).", "Together these used 2.2 vCPU-hours."]}}